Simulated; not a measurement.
{"step": "NH2N* → NH2* + N*", "face": "Mo(111)", "about": "Part of a network of reactions for the thermal atomic layer deposition of Mo on itself. The slab was cut from the crystal at rev-vdW-DF2's lattice (a = 3.149 Å), and is 9.7 Å thick, with its lowest 50% of atoms held. In rev-vdW-DF2 its surface energy is 8% above that of the lowest face that was tried, (110). In rev-vdW-DF2's tests of this slab with Cl, CO and an adatom, a finer k-mesh than the energies' moved an energy of adsorption by up to 0.03 eV (1.5%), a wider cell (where the site was the same) by 0.010 eV (0.6%), and more held layers by 0.06 eV (3.7%), where the percentages are of those energies' mean size.", "method": "Plane-wave PAW DFT in our DFT code. rev-vdW-DF2 made the structures and vibrations, from starts that learned potentials proposed, and r²SCAN+rVV10, optB88-vdW and RPBE are single points on those structures. optB88-vdW is close kin to rev-vdW-DF2, so their agreement shows little, and RPBE has no dispersion, so it binds large fragments too weakly. A star marks what is adsorbed. Each fragment is alone in its cell on a clean face, where a film that grows is crowded and rough. Energies are electronic, with no zero-point energy unless they say so. The slab is Mo84, with its lowest 42 atoms held, in a cell of 1.20 nm² by 25 Å, with a dipole correction. Its k-mesh is 2×2 shifted for structures and 3×3 shifted for energies, which are extrapolated from a Gaussian smearing of 0.2 eV. Each energy had a search for lower electronic states. rev-vdW-DF2's also tested for a magnet, and the other methods have spin only where it found one. Wavenumbers are with the slab held still, so by the reduced mass the stretch of a bond to one of its atoms is too low, by up to about half where that atom is much the lighter. Reactants and products are each at their lowest found, and apart, from runs that aren't among those timed here. Atoms count as bonded within 1.22 times the sum of their covalent radii plus 0.1 Å, and hollows of different stacking aren't told apart.", "search": "The learned potential PET-MAD began 18 scans and 40 guesses with the bonds half made, and refined the lowest, which it also tried at 24 other places. Another learned potential climbed from 32 copies of the lowest tops. DFT tried 3 of the lowest paths, and a lower one may exist. Moves between sites and conformers are taken to be faster than the step. One calculator jumped between all these structures, which is the likely cause of any warning on its trajectory's energy.", "known_errors": ["Against 15 barriers of small molecules on Ru, Rh, Ir and NiAl, derived from measurements (three are those of functionals that match molecular beams, one of them RPBE), the mean absolute error was 0.41 eV (46% of the mean size) in rev-vdW-DF2, 0.50 (55%) in r²SCAN+rVV10, 0.35 (39%) in optB88-vdW and 0.16 (18%) in RPBE. On average rev-vdW-DF2 put the 7 from the gas 0.56 eV (77%) too low, the 5 splittings on the surface 0.29 eV (31%) too low and the 3 recombinations 0.28 eV (22%) too high. In rev-vdW-DF2, 29 differences between them of over 0.2 eV (0.87 on average) were 58% off, and 86% had the right sign. So rev-vdW-DF2 missed our pass mark (0.2 eV and 25%, with differences under 50% off and 85% right in sign). RPBE met it. Trends between faces are barely tested. No measured case had a halogen, a precursor or a large ligand, or was on Mo or a silicide.", "A random 162 steps were searched again on PET-MAD alone, about three times as hard and from another seed. In rev-vdW-DF2 its top was over 0.1 eV lower (about 14% of a typical barrier) in 24, and that much higher in 11. Only 10 of the lower ones were converged saddles that lead to the products, and those were at most 0.5 eV lower.", "As a test of the program alone, VASP made r²SCAN+rVV10 single points on the same structures for 1099 steps of smaller fragments without spin. Its barriers differed from our DFT code's by a mean 0.004 eV (0.6% of their mean size), and by at most 0.03."], "outcome": "The top is a saddle that was converged on DFT's forces, with a negative curvature along its mode. DFT relaxations from its two sides gave the structures before and after it. Those could stop at 0.05 eV/Å, so either may be a shelf and no true minimum.", "top_above_the_reactants_eV": {"rev-vdW-DF2": 0.29, "r²SCAN+rVV10": 0.34, "optB88-vdW": 0.25, "RPBE": 0.24, "range": "0.10 eV, 36% of their mean size (0.09 eV without RPBE)"}, "reaction_energy_eV": {"rev-vdW-DF2": -2.02, "r²SCAN+rVV10": -2.18, "optB88-vdW": -2.08, "RPBE": -2.08, "range": "0.16 eV, 8% of their mean size (0.16 eV without RPBE)", "signs": "agree"}, "rates": {"about": "By transition-state theory, at kT/h over the highest in free energy of the top and the two sides, with no tunnelling, diffusion or count of equivalent paths. Where two fragments meet, a constant is per site, and is to be multiplied by both coverages. The adsorbate's atoms vibrate harmonically on a rigid slab, with imaginary modes and those under 50 cm⁻¹ raised to that, which understates the entropy of what is loosely bound.", "°C": [200, 300, 400], "forward": {"rev-vdW-DF2_zero_point_change_to_the_top_eV": -0.08, "rev-vdW-DF2_prefactor_over_the_top_at_300_°C_per_s": "1.1e+13", "log10_rate_constant_per_s": {"rev-vdW-DF2": [10.7, 11.2, 11.5], "r²SCAN+rVV10": [10.1, 10.7, 11.1], "optB88-vdW": [11.1, 11.5, 11.8], "RPBE": [11.3, 11.6, 11.9], "range": [1.2, 0.9, 0.8], "range_without_RPBE": [1.0, 0.8, 0.7]}}, "backward": {"rev-vdW-DF2_zero_point_change_to_the_top_eV": -0.01, "rev-vdW-DF2_prefactor_over_the_top_at_300_°C_per_s": "4.5e+12", "log10_rate_constant_per_s": {"rev-vdW-DF2": [-11.9, -7.6, -4.5], "r²SCAN+rVV10": [-14.1, -9.4, -6.1], "optB88-vdW": [-12.1, -7.7, -4.7], "RPBE": [-11.9, -7.6, -4.6], "range": [2.2, 1.8, 1.6], "range_without_RPBE": [2.2, 1.8, 1.6]}}}, "in_rev-vdW-DF2": {"apart": {"NH2N*": "N to 4 Mo; N to 1 Mo", "NH2*": "N to 2 Mo", "N*": "N to 4 Mo"}, "along_the_path": {"before": {"eV_against_the_top_on_the_structures_mesh": -0.28, "parting_N1–N2_Å": 1.45, "bonded": "N to 4 Mo; N to 1 Mo"}, "top": {"eV_against_the_top_on_the_structures_mesh": 0.0, "parting_N1–N2_Å": 1.8, "bonded": "N to 4 Mo; N to 1 Mo"}, "after": {"eV_against_the_top_on_the_structures_mesh": -2.57, "parting_N1–N2_Å": 3.92, "bonded": "N to 4 Mo; N to 2 Mo"}}, "at_the_top": {"bonds_to_the_slab_Å": {"N1–Mo(s)": [2.03, 2.07, 2.08, 2.41], "N2–Mo(s)": [2.15]}, "own_bonds_Å": {"N1–N2": 1.8, "N2–H3": 1.02, "N2–H4": 1.02}, "bader_charge_e": -1.18, "bader_charges_e": {"N1": -1.03, "N2": -0.89, "H3": 0.37, "H4": 0.37}, "work_function_eV": {"clean": 4.27, "with_it": 3.95}, "d_band_centre_of_the_bonded_atoms_when_clean_eV": -0.17, "largest_move_of_a_slab_atom_Å": 0.2, "wavenumbers_cm-1": "456i 128 333 389 405 454 515 761 781 1462 3340 3458", "structure_Å": "N1 0.00 0.00 0.44; N2 0.43 1.08 1.82; H3 1.29 0.64 2.18; H4 -0.34 0.93 2.47; Mo(s) 1.12 -0.09 -1.31; Mo(s) -1.60 0.46 -0.71; Mo(s) 0.35 2.36 0.09; Mo(s) -0.49 -1.97 0.04"}}, "notes_on_the_results": {"doubts": ["The minimum just after the top lies 0.23 eV below the products apart, so the way back from there is that much higher."]}, "run_times": ["a search for a fragment's poses with the learned potential PET-MAD (88 atoms): 107 s on 16 vCPUs (AMD EPYC).", "a search for a step's saddles with the learned potential PET-MAD (88 atoms): 861 s on 16 vCPUs (AMD EPYC).", "rev-vdW-DF2 search for a saddle and its ends in our DFT code, with the learned potential PET-MAD choosing the steps (88 atoms): 970 s on 16 vCPUs (AMD EPYC).", "rev-vdW-DF2 relaxation of a slab in our DFT code (84 atoms): 71 s on 16 vCPUs (Intel Xeon).", "rev-vdW-DF2 single point on a slab in our DFT code, with a search for lower electronic states, 3 runs (84 to 88 atoms): 55 to 1,434 s each on 16 vCPUs (AMD EPYC, Intel Xeon).", "r²SCAN+rVV10 single point on a slab in our DFT code, with a search for lower electronic states, 2 runs (84 to 88 atoms): 183 to 244 s each on 16 vCPUs (AMD EPYC).", "optB88-vdW single point on a slab in our DFT code, with a search for lower electronic states, 2 runs (84 to 88 atoms): 81 to 99 s each on 16 vCPUs (Intel Xeon).", "RPBE single point on a slab in our DFT code, with a search for lower electronic states, 2 runs (84 to 88 atoms): 80 to 168 s each on 16 vCPUs (AMD EPYC, Intel Xeon).", "searches for saddles and their ends with a learned potential, and not DFT (88 atoms): 10 s on one shared H100.", "rev-vdW-DF2 force constants of an adsorbate by finite differences in our DFT code (88 atoms): 409 s on 16 vCPUs (AMD EPYC)."]}